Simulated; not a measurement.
{"formula": "IrZn", "space_group": "P-6m2", "property": "Mössbauer parameters", "of": {"nucleus": "193Ir"}, "method": {"name": "r²SCAN", "program": "dft", "known_error": "These runs use's own PAW data, which differ from the ground state's."}, "notes": ["Spin–orbit coupling is left out, which can move the gradients at and beside Ir. In our tests it moved some heavy elements' by next to nothing, and Bi's in Bi₂Se₃ by over half."], "caution": "The crystal's structure or ground state is in some doubt; see the notes after the results.", "values": {"sites": {"Ir": {"isomer_shift_mm_per_s": -0.42, "quadrupole_splitting_mm_per_s": 0.34, "Vzz_1e21_V_per_m2": 2.2, "asymmetry": 0, "Vzz_axis": "along c"}}}, "structure": {"cell": {"a": 2.776, "c": 4.146}, "sites": [["Ir", "1a", 0, 0, 0], ["Zn", "1d", "1/3", "2/3", 0.5]], "relaxed_in": "r²SCAN", "starting_structure": "a calculated one from the Materials Project"}, "ground_state": {"method": "r²SCAN", "program": "dft", "energy_above_hull_meV_per_atom": 20, "magnetic_order": "none"}, "notes_on_the_results": {"notes": ["The parameters are for atoms at rest. Velocities are for the γ ray of 73 keV. The splitting has the sign of eQVzz, for the ground level's tabulated quadrupole moment Q of +751 mb (Stone, IAEA, INDC(NDS)-0833, 2021).", "At Ir, a coarser mesh of k-points changes the quadrupole splitting by 0.07 mm/s.", "By Löwdin's projections in the DFT code, Ir's d orbitals hold 8.26 electrons, and dxy + dx²−y² − (dxz + dyz)/2 − dz² is −0.50, with z along the axis of Vzz. These counts move charge from anions to cations, so they compare only between sites with like neighbours, and to about 0.03 electron. A positive imbalance makes Vzz more positive, but uneven p orbitals, which aren't counted, often outweigh it.", "The isomer shift is against Ir metal, from the density at the nucleus by a straight line that is fitted to the measured shifts of 7 sites. So few sites make the known error itself unsure, and five of them are complex ions, which we calculated in salts of our own choice.", "The remaining notes are on the crystal's structure and ground state.", "The crystal lies 20 meV per atom above another structure of this formula, one from OQMD in space group C2/m.", "Spin–orbit coupling takes the ground state's density of states at the Fermi level from 0.37 to 0.46 per eV per atom."]}, "run_times": {"this_property": ["r²SCAN single point with electric field gradients (2 atoms, 43,200 k-points): 67 s on 4 vCPUs (Intel Xeon).", "r²SCAN single point with electric field gradients on a coarser k-mesh as a check (2 atoms, 16,820 k-points): 18 s on 4 vCPUs (Intel Xeon).", "r²SCAN single point (2 atoms, 9,216 k-points): 19 s on 4 vCPUs (AMD EPYC).", "Together these used 6.9 vCPU-minutes."]}}